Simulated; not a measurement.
{"what": "Modifying a surface, as before an etch: added N, on bare Cu(100)", "coverage": "16 N atoms in the cell, which is 15.8 per nm², or 1 for each (1×1) cell of the unreconstructed face", "series": "The coverage changes, through 1, 4, 8, 12 and 16 in the cell.", "method": "Plane-wave PAW DFT in our DFT code, with a smooth cutoff centred on 570 eV, a Γ-centred 3×3 mesh, a dipole correction, and Gaussian smearing of 0.2 eV, extrapolated to zero. Slabs and gases were relaxed in r²SCAN+rVV10. RPBE and rev-vdW-DF2 are single points on the r²SCAN+rVV10 structures and lattice, and of those only rev-vdW-DF2 has dispersion. The cell keeps the untreated lattice, so a modified layer can be strained. Energies have no zero-point, thermal or spin–orbit terms, and none is a barrier. Each slab's energy had a search for lower electronic states, spin-polarised ones included. Each gas is the lowest of a few shapes, in each functional's own lowest spin, which needn't be the measured ground state.", "starting_surface": "Cu₈₀, over 101.4 Å². The slab was cut from the bulk crystal, with 5 atomic layers. The lowest 2 are held at the bulk's places.", "search": "Basin hopping with short anneals, on the learned potentials PET-MAD-XS and PET-MAD-S (1.6), which have no spin, tried 28,010 structures, with the added atoms on the surface, in its bonds and beneath it. From the lowest, 200 more were tried on another learned potential. In at least one round the lowest there didn't count, as part of its layer had come off or stood too high. The lowest structures on like materials, at a lower coverage (repeated at other sites) and with other added elements were also tried here, first on a learned potential. The surface's own atoms could move, but none was added or lost. A structure didn't count if a molecule had come off, if two like added atoms had bonded, if one lay among the held atoms, or if it stood over 6 Å above the starting top. DFT calculated 21 of them and relaxed 8, with PET-MAD-S choosing the optimiser's steps. DFT ranked them without spin, apart from the few that had a search for lower states, and then tried 19 of the others again with spin. The lowest in this cell needn't be the real surface's form, nor one that it can reach.", "known_errors": "This kind's check against measurements passed for structures, and missed for energies and levels. In r²SCAN+rVV10, 25 bond lengths of adatoms on metals, Si and Ge were off by a mean 1.3% (0.03 Å), and the commonest site was right in all 30 layers, though for I on Ni(100) the lowest structure was a rebuilt one, and not the measured overlayer. It overbound H, O, Cl and I on metals by a mean 12% of the bond to the free atom (0.41 eV in 14 cases, against a mark of 8%), and by 28% in the four with a halogen. On those 14, rev-vdW-DF2 erred by 12% and RPBE by 5%. They take the lowest calculated coverage, which can be below the measured one. In r²SCAN+rVV10, eight changes of a work function, ionisation energy or electron affinity were off by a mean 38% (0.51 eV, against a mark of 25%), and 11 of 12 measured signs were right. The largest error was 87% (2.6 eV), for O on diamond, where the search found a rebuilt layer that the real surface needn't have. Against nine measured enthalpies of reactions among main-group gases, the bare electronic energies were off by a mean 2% (0.16 eV) in r²SCAN+rVV10, 8% in RPBE, 5% in rev-vdW-DF2 and 2% in HSE06. Against four of tungsten's fluorides, which also lack spin–orbit coupling, r²SCAN+rVV10 overbound by a mean 7% (0.9 eV). Removal energies haven't been checked against measurements, and aren't etch rates. They can jump by several eV between coverages, with how well the hole heals. Of about 1,600 whose remaining atoms another calculation also reached, a fifth were over 10% lower with the rest in its lowest known form. RPBE's removal energies can be far below the others'. In one test each on Si, TiN and HfO₂, relaxing the slabs in RPBE at its own volume raised them by 1, 5 and 19% (up to 0.65 eV), which closed under a fifth of that difference. A second search, twice as hard and from another seed, ended over 0.05 eV a cell above or below the first in 3 of 78 plain overlayers, and in 33 of 76 rebuilt layers. Those 33 differed by a median 3% of the mean reaction energy (0.04 eV), and four by over 10%. On the same structures and one k-point, VASP differed from our DFT code by a mean 0.7% in both 173 reaction energies (0.01 eV) and 100 removal energies (0.03 eV). Lower structures can still have been missed. A rebuilt layer's shift of levels depends on the structure that its search ended in, which all the methods share. In 76 such layers a second search moved it by a mean 22% (0.24 eV) in r²SCAN+rVV10, and by up to 2 eV, with a change of sign. It moved 78 plain overlayers' shifts by a mean 4%, and seven of those by 0.05 to 0.5 eV.", "lowest_structure_in_r²SCAN+rVV10": "Back bonds broken in the cell: 56. Added atoms that lie beneath a neighbour: 12. Atoms other than H, N, O, S and halogens that lie over 1.2 Å from the starting places that they best match: 16 Cu (up to 1.8 Å; 4 lifted by over 1.5 Å, and at most 1.8). With so many moved, another matching of the atoms could give far fewer broken and new bonds.", "reaction_energies_eV (negative is downhill)": [{"reaction": "1/2 N₂(g) → N(surface)", "mean_from_the_starting_surface": {"r²SCAN+rVV10": 0.71, "RPBE": 1.34, "rev-vdW-DF2": 0.86}, "methods_on_its_sign": "they agree", "mean_from_12_to_16_in_the_cell": {"r²SCAN+rVV10": 1.18, "RPBE": 1.18, "rev-vdW-DF2": 0.99}}, {"reaction": "N(g) → N(surface)", "mean_from_the_starting_surface": {"r²SCAN+rVV10": -4.09, "RPBE": -3.72, "rev-vdW-DF2": -4.3}, "methods_on_its_sign": "they agree"}, {"reaction": "NH₃(g) → N(surface) + 3/2 H₂(g)", "mean_from_the_starting_surface": {"r²SCAN+rVV10": 1.7, "RPBE": 2.14, "rev-vdW-DF2": 1.7}, "methods_on_its_sign": "they agree"}], "taking_off_an_atom": {"about": "The energy to take one atom of the surface into the gas, alone or with ligands from within 5 Å. PET-MAD-S ranked up to 12 unlike atoms that have enough within that reach, mostly with only their own and the nearest others, and DFT relaxed what the easiest of those left behind. That had no further search, so each value is an upper bound on its reaction's energy in this cell. A lone atom was taken from a modified site. Bonds and moves are net changes, since a like atom can drop into the hole. Only these products were tried.", "from_this_surface": [{"leaves_as": "Cu(g)", "its_unpaired_electrons_in_r²SCAN+rVV10": 1, "energy_eV": {"r²SCAN+rVV10": 4.87, "RPBE": 3.32, "rev-vdW-DF2": 4.13}, "methods_on_the_sign": "they agree", "bonds_cut": {"Cu–Cu": 5, "Cu–N": 2}, "atoms_tried": 3, "largest_move_of_the_rest_Å": 0.23}], "from_the_starting_surface": [{"leaves_as": "Cu(g)", "its_unpaired_electrons_in_r²SCAN+rVV10": 1, "energy_eV": {"r²SCAN+rVV10": 4.73, "RPBE": 3.5, "rev-vdW-DF2": 4.13}, "methods_on_the_sign": "they agree", "bonds_cut": {"Cu–Cu": 8}, "atoms_tried": 1, "largest_move_of_the_rest_Å": 0.03}]}, "the_modified_layer": {"about": "All in r²SCAN+rVV10, as means over each group. For the surface's own atoms, two numbers are the values before and after the modification. Bonds are judged by distance. A back bond joins two of the starting surface's atoms, other than H and terminal groups, and counts as broken once it's 25% longer or another atom has gone into it. ICOHP (more negative for a stronger covalent bond, and not a bond energy) and the bond order ICOBI come from our DFT code's own, still provisional projection, and compare only between bonds of the same elements. Bader's charges are left out where their basins are in doubt. Löwdin's depend on the projection, and show only trends.", "added_atoms": [{"atoms": "12 N, bonded to 5 Cu, with at least one of those over 0.6 Å above it", "height_over_those_Å": 0.19, "Bader_charge_e": -1.24, "Löwdin_charge_e": -1.26, "N–Cu": {"length_Å": 1.891, "range_Å": [1.78, 2.1], "ICOHP_eV": -2.94, "ICOBI": 0.36}}, {"atoms": "4 N, bonded to 5 Cu", "height_over_those_Å": 0.51, "Bader_charge_e": -1.29, "Löwdin_charge_e": -1.28, "N–Cu": {"length_Å": 1.866, "range_Å": [1.78, 2.09], "ICOHP_eV": -3.08, "ICOBI": 0.38}}], "lowest_and_highest_added_atom_over_the_starting_top_Å": [-1.51, 1.72], "mean_distance_to_the_nearest_like_added_atom_Å": {"N": 3.16}, "the_surface's_atoms": [{"atoms": "8 Cu, bonded to 1 N of the added atoms", "rise_Å": 0.02, "Bader_charge_e": [0.0, 0.19], "change_of_Löwdin_charge_e": 0.18, "back_bonds_an_atom": {"before": 12.0, "kept": 11.0, "broken": 1.0}, "kept_back_bonds": {"to": "Cu", "length_Å": [2.521, 2.558], "ICOHP_eV": [-0.82, -0.74], "ICOBI": [0.103, 0.097]}}, {"atoms": "20 Cu, bonded to 2 N of the added atoms", "rise_Å": 0.76, "Bader_charge_e": [0.0, 0.55], "change_of_Löwdin_charge_e": 0.5, "back_bonds_an_atom": {"before": 9.6, "kept": 6.4, "broken": 3.2}, "kept_back_bonds": {"to": "Cu", "length_Å": [2.515, 2.609], "ICOHP_eV": [-0.91, -0.5], "ICOBI": [0.121, 0.068]}}, {"atoms": "4 lifted Cu, bonded to 2 N of the added atoms", "rise_Å": 1.78, "Bader_charge_e": [-0.02, 0.57], "change_of_Löwdin_charge_e": 0.54, "back_bonds_an_atom": {"before": 8.0, "kept": 6.0, "broken": 2.0}, "kept_back_bonds": {"to": "Cu", "length_Å": [2.505, 2.644], "ICOHP_eV": [-0.97, -0.46], "ICOBI": [0.136, 0.069]}}, {"atoms": "8 Cu, bonded to 3 N of the added atoms", "rise_Å": 0.9, "Bader_charge_e": [0.02, 0.62], "change_of_Löwdin_charge_e": 0.52, "back_bonds_an_atom": {"before": 12.0, "kept": 9.0, "broken": 3.0}, "kept_back_bonds": {"to": "Cu", "length_Å": [2.507, 2.735], "ICOHP_eV": [-0.8, -0.36], "ICOBI": [0.103, 0.051]}}], "broken_back_bonds_in_the_cell": 56}, "levels_eV": {"work_function_before_and_after": {"r²SCAN+rVV10": [4.59, 4.87], "RPBE": [4.34, 4.55], "rev-vdW-DF2": [4.76, 5.0]}, "its_change": {"r²SCAN+rVV10": 0.27, "RPBE": 0.21, "rev-vdW-DF2": 0.25}}, "other_structures": {"others_that_r²SCAN+rVV10_relaxed_to_within_0.01_to_0.2_eV_a_cell": 0, "some_with_other_sites_or_bonds (which needn't be the next lowest)": [{"r²SCAN+rVV10_energy_above_this_one_eV_a_cell": 1.56, "added_atoms": "6 N bonded to 5 Cu; 6 N bonded to 6 Cu, with at least one of those over 0.6 Å above it; 2 N bonded to 4 Cu; 2 N bonded to 5 Cu, with at least one of those over 0.6 Å above it. Broken bonds of the surface's own: 24."}]}, "structure": {"about": "Relaxed in r²SCAN+rVV10, in Cartesian Å, and without its 32 deepest atoms.", "cell": [[10.07, 0.0, 0.0], [0.0, 10.07, 0.0], [0.0, 0.0, 27.0]], "added": ["N 0.00 2.52 10.80", "N 5.04 7.55 10.80", "N 7.55 5.04 10.80", "N 2.52 0.00 10.80", "N 10.07 7.55 9.90", "N 2.52 5.04 9.90", "N 7.55 0.00 9.90", "N 5.04 2.52 9.90", "N 3.88 6.40 7.58", "N 1.15 3.67 7.58", "N 6.19 8.71 7.58", "N 8.92 1.36 7.58", "N 8.71 6.19 7.58", "N 6.40 3.88 7.58", "N 3.67 1.15 7.58", "N 1.36 8.92 7.58"], "others": ["Cu 1.26 1.26 10.87", "Cu 3.78 8.81 10.87", "Cu 6.29 6.29 10.87", "Cu 8.81 3.78 10.87", "Cu 8.84 6.32 10.52", "Cu 1.23 8.78 10.52", "Cu 3.75 6.27 10.52", "Cu 8.78 1.23 10.52", "Cu 1.29 3.80 10.52", "Cu 6.32 8.84 10.52", "Cu 6.27 3.75 10.51", "Cu 3.80 1.29 10.51", "Cu 6.29 1.26 9.95", "Cu 3.78 3.78 9.95", "Cu 1.26 6.29 9.95", "Cu 8.81 8.81 9.95", "Cu 5.04 7.55 8.72", "Cu 10.07 2.52 8.72", "Cu 2.52 10.07 8.72", "Cu 7.55 5.04 8.72", "Cu 10.07 7.55 7.80", "Cu 7.55 0.00 7.80", "Cu 2.52 5.04 7.80", "Cu 5.03 2.52 7.80", "Cu 4.91 9.94 7.39", "Cu 7.68 2.64 7.39", "Cu 2.39 2.39 7.39", "Cu 5.16 5.16 7.39", "Cu 7.43 7.43 7.39", "Cu 0.13 0.13 7.39", "Cu 9.94 4.91 7.39", "Cu 2.64 7.68 7.39", "Cu 3.78 3.78 5.62", "Cu 6.29 1.26 5.62", "Cu 1.26 6.29 5.62", "Cu 8.81 8.81 5.62", "Cu 3.77 6.29 5.59", "Cu 3.78 1.27 5.59", "Cu 6.29 3.77 5.59", "Cu 6.30 8.82 5.59", "Cu 8.80 1.25 5.59", "Cu 1.27 3.78 5.59", "Cu 8.82 6.30 5.59", "Cu 1.25 8.80 5.59", "Cu 3.78 8.81 5.48", "Cu 6.29 6.29 5.48", "Cu 8.81 3.78 5.48", "Cu 1.26 1.26 5.48"]}, "run_times": ["r²SCAN+rVV10 relaxation of the starting surface in our DFT code, with other functionals' single points (80 atoms): 1,246 s on 16 vCPUs (AMD EPYC).", "r²SCAN+rVV10 relaxations of a gas in our DFT code, with other functionals' single points, 5 runs (1 to 4 atoms): 29 to 352 s each on 8 vCPUs (AMD EPYC, Intel Xeon).", "relaxations with the treatment undone, on the learned potential PET-MAD-S (1.6): 19 s on 32 vCPUs (AMD EPYC 9755).", "r²SCAN+rVV10 relaxations of the surfaces that products leave behind, in our DFT code, with other functionals' single points, 2 runs (79 to 95 atoms): 640 to 1,453 s each on 32 vCPUs (AMD EPYC, Intel Xeon).", "basin hopping on the learned potentials PET-MAD-XS and PET-MAD-S (1.6), 2 runs (96 atoms): 3,391 to 3,761 s each on 16 vCPUs (AMD EPYC).", "random changes to structures, with no calculation: 9 s on 4 vCPUs (AMD EPYC).", "relaxations with a learned potential, and not DFT, 5 runs (96 atoms): 1 to 36 s each on one shared H100.", "r²SCAN+rVV10 relaxations of a coverage's candidates in our DFT code, with other functionals' single points, 3 runs (96 atoms): 1,968 to 9,050 s each on 32 vCPUs (AMD EPYC, AMD EPYC 9755)."]}